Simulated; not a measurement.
{"formula": "Sr3Fe2O8", "space_group": "R-3m", "property": "electric field gradients and quadrupole couplings", "method": {"name": "r²SCAN+U (U = 2.5 eV on Fe)", "program": "dft", "known_error": "In our tests on 74 crystals, none a known magnet or with a U, 83 quadrupole couplings lay typically 10% from the measured ones, but small ones can be far off, and in four salts with nearly degenerate d orbitals Fe's Mössbauer splittings were mostly 1.6 to 3 times too large."}, "notes": ["The gradients are for atoms at rest. Vzz is the tensor's principal value of largest size. A coupling is the size of eQVzz/h, for the isotope's tabulated quadrupole moment Q (Stone, IAEA, INDC(NDS)-0833, 2021). A site's number counts its element's sites in the structure's order.", "The gradients are those of the magnetic state, whose order, uneven filling of the orbitals or slight distortion can give a site a gradient or an asymmetry that the structure's symmetry forbids. Where it makes a site's atoms differ, the largest is given. An NQR line leaves out the hyperfine field of that order, which would split it.", "The remaining notes are on the crystal's structure and ground state.", "In our tests on oxides, the gap in r²SCAN with a U missed measured ones by 0.5 eV on average, and was about as often too wide as too narrow.", "r²SCAN+U can choose the wrong magnetic order, or give one to a crystal that really has none."], "caution": "The crystal's structure or ground state is in some doubt; see the notes after the results.", "values": {"sites": {"Sr1": {"Vzz_1e21_V_per_m2": -10.3, "asymmetry": 0.0, "isotope": "87Sr", "quadrupole_coupling_size_MHz": 76.0, "highest_NQR_line_MHz": 12.7}, "Sr2": {"Vzz_1e21_V_per_m2": -6.21, "asymmetry": 0.0, "isotope": "87Sr", "quadrupole_coupling_size_MHz": 45.8, "highest_NQR_line_MHz": 7.63}, "Fe": {"Vzz_1e21_V_per_m2": -11.6, "asymmetry": 0.0}, "O1": {"Vzz_1e21_V_per_m2": -1.71, "asymmetry": 0.0, "Vzz_axis": "along c (towards a neighbouring Fe)", "isotope": "17O", "quadrupole_coupling_size_MHz": 1.06, "highest_NQR_line_MHz": 0.317}, "O2": {"Vzz_1e21_V_per_m2": 11.5, "asymmetry": 0.28, "Vzz_axis": "towards a neighbouring Fe", "isotope": "17O", "quadrupole_coupling_size_MHz": 7.13, "highest_NQR_line_MHz": 2.11}}}, "structure": {"cell": {"a": 5.415, "c": 20.92}, "sites": [["Sr", "3a", 0, 0, 0], ["Sr", "6c", 0, 0, 0.2052], ["Fe", "6c", 0, 0, 0.4034], ["O", "6c", 0, 0, 0.3203], ["O", "18h", 0.1668, 0.8332, 0.1025]], "relaxed_in": "r²SCAN+U (U = 2.5 eV on Fe)", "starting_structure": "a calculated one from the Alexandria database"}, "ground_state": {"method": "r²SCAN+U", "program": "dft", "energy_above_hull_meV_per_atom": 156, "magnetic_order": "antiferromagnetic"}, "notes_on_the_results": {"notes": ["By Löwdin's projections, O1's p orbital along the axis of Vzz holds 1.66 electrons, and the two across it 1.64 each on average; O2's p orbital along the axis of Vzz holds 1.40 electrons, and the two across it 1.73 each on average. These counts move charge from anions to cations, so they compare only between sites with like neighbours, and to about 0.03 electron. In our tests such counts followed large changes of a gradient, but not always those of about 10%.", "The remaining notes are on the crystal's structure and ground state.", "The electrons with a U may settle in several states, and this is the lowest that a search found in this cell."]}, "run_times": {"this_property": ["r²SCAN+U single point with electric field gradients (13 atoms, 245 k-points, spin-polarised): 39 s on 4 vCPUs (AMD EPYC).", "r²SCAN+U single point (13 atoms, 245 k-points, spin-polarised): 50 s on 4 vCPUs (AMD EPYC).", "Together these used 5.9 vCPU-minutes."]}}